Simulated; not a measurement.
{"formula": "MgRu2Sb", "space_group": "Fm-3m", "property": "relaxed structure and formation energy", "method": {"name": "r²SCAN", "program": "dft", "known_error": "On compounds other than oxides and halides in our tests, it missed measured formation enthalpies by 0.06 eV per atom and volumes by 1.6% on average. Its competing phases and elements may have used any of our builds. Put on one zero, their energies agreed within 0.13 meV per atom in nine of ten, but about one magnetic run in fifty ended in another state."}, "notes": ["A learned potential took the relaxation's first steps, and DFT finished it. No distortion of lower symmetry was looked for, except any that an order of spins or orbitals brings, so the crystal may be unstable against one.", "The values with spin–orbit coupling rest on a further run, with no atom moved. All the others leave it out.", "The hull is built from a list of measured and predicted phases of these elements, in the same method. Most of those were relaxed by a learned potential and then loosely by DFT, which in a few left the potential's cell as it was.", "In our tests the cohesive energies of 22 transition metals missed by 0.4 eV per atom on average, and a compound carries its elements' errors in proportion.", "The states at the Fermi level are averaged over about 0.1 eV.", "The formation energy is relative to hcp Mg, hcp Ru and rhombohedral Sb.", "Our list of phases has no other structure of this formula, so none was compared.", "The relaxed crystal is itself among the listed phases, one from the Materials Project."], "structure": {"cell": {"a": 6.251}, "sites": [["Mg", "4a", 0, 0, 0], ["Ru", "8c", 0.25, 0.25, 0.25], ["Sb", "4b", 0.5, 0.5, 0.5]], "relaxed_in": "r²SCAN", "before_relaxation": {"source": "a calculated one from the Materials Project", "space_group": "Fm-3m", "cell": {"a": 6.255}, "sites": [["Mg", "4a", 0, 0, 0], ["Ru", "8c", 0.25, 0.25, 0.25], ["Sb", "4b", 0.5, 0.5, 0.5]]}}, "values": {"formation_energy_eV_per_atom": -0.234, "energy_above_hull_meV_per_atom": 39, "cohesive_energy_eV_per_atom": 4.45, "band_gap_eV": 0.0, "states_at_fermi_level_per_eV_per_atom": 0.35, "unenhanced_sommerfeld_coefficient_mJ_per_K2_per_mol_of_atoms": 0.81, "density_g_per_cm3": 9.47, "volume_Å3_per_atom": 15.27, "magnetic_order": "none", "formation_energy_with_spin_orbit_eV_per_atom": -0.228, "band_gap_with_spin_orbit_eV": 0.0, "states_at_fermi_level_with_spin_orbit_per_eV_per_atom": 0.36, "dimensions_of_bonding": 3, "is_polar": false, "nearest_neighbours_Å": {"Mg–Ru": 2.71, "Ru–Sb": 2.71}, "neighbours": {"Mg": "8 Ru at 2.71 Å and 6 Sb at 3.13 Å", "Ru": "4 Sb at 2.71 Å, 4 Mg at 2.71 Å and 6 Ru at 3.13 Å", "Sb": "8 Ru at 2.71 Å and 6 Mg at 3.13 Å"}, "lowest_mixture_of_other_formulas": [{"formula": "MgRuSb", "space_group": "P4/nmm", "share_of_atoms": 0.75, "formation_energy_eV_per_atom": -0.364, "structure_is_from": "Alexandria"}, {"formula": "Ru", "share_of_atoms": 0.25}], "energy_above_that_mixture_meV_per_atom": 39}, "notes_on_the_results": {"notes": ["No lower state came from starting with parallel spins."]}, "run_times": {"relaxation_and_ground_state": ["r²SCAN single point, 4 runs (4 atoms): from 4 s (8×8×8 k-mesh, light settings) to 8 s (8×8×8 k-mesh, spin-polarised, light settings) on 4 vCPUs (Intel Xeon), summing to 25 s.", "r²SCAN relaxation, 2 runs (4 atoms, 4 steps): 8 s (9×9×9 k-mesh) and 14 s (15×15×15 k-mesh) on 4 vCPUs (Intel Xeon).", "r²SCAN single point with band energies (4 atoms, 9×9×9 k-mesh, bands at 132 k-points): 11 s on 4 vCPUs (Intel Xeon).", "r²SCAN single point with density of states (4 atoms, 13×13×13 k-mesh): 11 s on 4 vCPUs (Intel Xeon).", "r²SCAN+SOC single point with density of states (4 atoms, 13×13×13 k-mesh): 7 s on 16 vCPUs (Intel Xeon).", "Together these used 6.5 vCPU-minutes."]}}